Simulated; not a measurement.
{"formula": "CoAu3Zn4", "space_group": "P4/mmm", "property": "relaxed structure and formation energy", "method": {"name": "r²SCAN", "program": "dft", "known_error": "On magnetic metals in our tests, it missed measured formation enthalpies by 0.08 eV per atom and volumes by 2% on average. Its competing phases and elements may have used any of our builds. Put on one zero, their energies agreed within 0.13 meV per atom in nine of ten, but about one magnetic run in fifty ended in another state."}, "notes": ["A learned potential took the relaxation's first steps, and DFT finished it. No distortion of lower symmetry was looked for, except any that an order of spins or orbitals brings, so the crystal may be unstable against one.", "The values with spin–orbit coupling rest on a further run, with no atom moved and the spins started along c. All the others leave it out.", "The hull is built from a list of measured and predicted phases of these elements, in the same method. Most of those were relaxed by a learned potential and then loosely by DFT, which in a few left the potential's cell as it was.", "In our tests the cohesive energies of 22 transition metals missed by 0.4 eV per atom on average, and a compound carries its elements' errors in proportion.", "The states at the Fermi level are averaged over about 0.1 eV.", "A label such as Au1 counts that element's sites, in the structure's order.", "The formation energy is relative to ferromagnetic fcc Co (lower in r²SCAN than its usual form), fcc Au and hcp Zn.", "Our list of phases has no other structure of this formula, so none was compared.", "r²SCAN puts the magnetic metals Cr, Fe and Co too low in energy beside many of their compounds, so one that has been made can seem unstable, most of all where that element is among its competing phases. In our tests, the formation energies of CoSb, Co₂P, Zr₂Co, HfCo₂, FeGe, FeSi and Cr₃Si lay about 0.1 to 0.2 eV per atom above measured ones, but those of Pt's alloys with Cr or Fe (CrPt₃, FePt, FePt₃ and Fe₃Pt) lay about as far below.", "r²SCAN can give a metal moments that are too large, or that the real one lacks, and can choose the wrong order."], "values": {"formation_energy_eV_per_atom": -0.151, "energy_above_hull_meV_per_atom": 39, "cohesive_energy_eV_per_atom": 2.76, "band_gap_eV": 0.0, "states_at_fermi_level_per_eV_per_atom": 0.26, "unenhanced_sommerfeld_coefficient_mJ_per_K2_per_mol_of_atoms": 0.6, "density_g_per_cm3": 12.83, "volume_Å3_per_atom": 14.75, "magnetic_order": "antiferromagnetic", "kind_of_order_is_decided_in_this_method": true, "net_moment_μB_per_formula_unit": 0.0, "formation_energy_with_spin_orbit_eV_per_atom": -0.157, "band_gap_with_spin_orbit_eV": 0.0, "states_at_fermi_level_with_spin_orbit_per_eV_per_atom": 0.26, "dimensions_of_bonding": 3, "is_polar": false, "nearest_neighbours_Å": {"Co–Zn": 2.53, "Au–Zn": 2.72}, "neighbours": {"Co": "8 Zn at 2.53 Å and 2 Au at 2.97 Å", "Au1": "8 Zn at 2.73 Å and 4 Au at 3.06 Å", "Au2": "8 Zn (4 at 2.72 and 4 at 2.73 Å), 1 Co at 2.97 Å and 4 Au at 3.06 Å", "Zn1": "4 Co at 2.53 Å, 5 Zn (1 at 2.64 and 4 at 3.06 Å) and 4 Au at 2.72 Å", "Zn2": "8 Au at 2.73 Å and 4 Zn at 3.06 Å"}, "shortest_distances_of_other_pairs_Å": {"Co–Co": 3.06}, "lowest_mixture_of_other_formulas": [{"formula": "AuZn", "space_group": "P2_13", "share_of_atoms": 0.625, "formation_energy_eV_per_atom": -0.232, "structure_is_by_analogy": true}, {"formula": "AuZn3", "space_group": "Pm-3n", "share_of_atoms": 0.25, "formation_energy_eV_per_atom": -0.18, "structure_is_from": "the Materials Project"}, {"formula": "Co", "share_of_atoms": 0.125}], "energy_above_that_mixture_meV_per_atom": 39}, "structure": {"cell": {"a": 3.058, "c": 12.616}, "sites": [["Co", "1a", 0, 0, 0], ["Au", "1b", 0, 0, 0.5], ["Au", "2g", 0, 0, 0.2353], ["Zn", "2h", 0.5, 0.5, 0.1045], ["Zn", "2h", 0.5, 0.5, 0.3678]], "relaxed_in": "r²SCAN", "before_relaxation": {"source": "a calculated one from the Alexandria database", "space_group": "P4/mmm", "cell": {"a": 3.019, "c": 13.267}, "sites": [["Co", "1a", 0, 0, 0], ["Au", "1b", 0, 0, 0.5], ["Au", "2g", 0, 0, 0.2335], ["Zn", "2h", 0.5, 0.5, 0.1007], ["Zn", "2h", 0.5, 0.5, 0.3667]]}}, "notes_on_the_results": {"notes": ["The AuZn in the mixture lies 10 meV per atom below a measured form, which is in space group Pm-3m (COD 1510322)."]}, "run_times": {"relaxation_and_ground_state": ["The learned potential PET-OMat, first guess at the structure, which DFT may not use (8 atoms): 7 s on 4 vCPUs (AMD EPYC).", "r²SCAN single point, 7 runs: from 5 s (8 atoms, 256 k-points, light settings) to 41 s (8 atoms, 768 k-points, spin-polarised) on 4 vCPUs (AMD EPYC), summing to 2.2 min.", "r²SCAN single point, 5 runs (spin-polarised): from 11 s (16 atoms, 128 k-points, light settings) to 33 s (32 atoms, 64 k-points, light settings) on 16 vCPUs (AMD EPYC), summing to 92 s.", "r²SCAN relaxation, 5 runs (spin-polarised): from 17 s (16 atoms, 144 k-points, 4 steps) to 28 s (16 atoms, 392 k-points, 5 steps) on 16 vCPUs (AMD EPYC), summing to 1.8 min.", "r²SCAN single point with band energies (16 atoms, 392 k-points, bands at 111 k-points, spin-polarised): 31 s on 16 vCPUs (AMD EPYC).", "r²SCAN single point with density of states (16 atoms, 147 k-points, 1,176-point k-mesh for the density of states, spin-polarised): 16 s on 16 vCPUs (AMD EPYC).", "r²SCAN+SOC single point with density of states (16 atoms, 147 k-points, 1,176-point k-mesh for the density of states): 87 s on 16 vCPUs (AMD EPYC).", "Together these used 98 vCPU-minutes."]}}